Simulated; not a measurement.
{"molecule": "FeCl", "what": "The cross section and rate for the ionisation of iron monochloride by electrons, with its polarisability, in the gas", "formula": "ClFe", "about": "Each species is calculated as one molecule in vacuum, in its lowest form found. Molecules are chosen to fill series, and some have never been made.", "series": ["The ions of MCl, in the gas", "The ions of FeX, in the gas", "The ions of FeClₙ, in the gas", "The ions of FeCl(CO)ₙ, in the gas"], "method": {"structure": "The lowest form found of the neutral, a sextet, from starts that the learned potential OrbMol-v2 proposed. It was relaxed in ωB97X-D3(BJ), in PySCF.", "cross_section": "The binary-encounter-Bethe (BEB) model of Kim and Rudd (Phys. Rev. A 50, 3954), a formula with no fitted constant, on the binding and kinetic energies of Hartree–Fock orbitals from PySCF 2.15.1. Those are in def2-TZVP. The level with the largest share (98%) of the orbital that ωB97X-D3(BJ)'s ion lacks is moved to ωB97M-V's vertical ionisation energy, as is any that lies above that, and the others keep Hartree–Fock's energies, which are often too deep. The rates depend strongly on those levels, so they're rougher than the peak. It's the total over all the ions that a collision gives, but leaves out excitation followed by autoionisation. Orbitals of like energies are listed together. Atoms beyond Ne have that basis uncontracted, and SBKJC core potentials, after Huo and Kim (Chem. Phys. Lett. 319, 576). Ionisation from those cores is left out.", "on_G₀W₀'s_levels": "The same sum, on ωB97X-D3(BJ)'s orbitals in that basis, with their binding energies from PySCF's G₀W₀ (density-fitted, by analytic continuation), and with no level moved. Each estimates a band of the photoelectron spectrum, without spin–orbit coupling, though beyond about 20 eV a real band often breaks up into satellites. Levels that DFT puts deeper than 40 eV only keep DFT's energies, and are marked so. A level's make-up is Löwdin's, in the free atoms' orbitals. Each spin has levels of its own, which only roughly stand for the ion's multiplets.", "dipole_and_polarisability": "ωB97M-V without its VV10 term, in PySCF, with all electrons in x2c-TZVPPall and diffuse functions. The polarisability is the electronic part alone, from the dipole in small static fields."}, "checks_against_measurements": ["On 1 measured peak cross section of a transition metal's compound, BEB on Hartree–Fock's levels is off by 0.30 Å² (2.0%), but that is too few to judge. BEB on G₀W₀'s levels is off by 9.7%.", "The rates, and the cross sections away from the peak, aren't checked.", "On 23 measured first photoelectron bands of transition metals' compounds (mostly closed shells), G₀W₀ is off by a mean of 0.25 eV (2.6%) and at most 0.7 eV, which passes the limit of 5% that was set beforehand. Their deeper levels aren't checked.", "On 16 measured polarisabilities (of hydrides, halides, three metallocenes and OsO4), ωB97M-V is off by a mean of 0.31 Å³ (3.6%), which passes the limit of 6% that was set beforehand, as do its trends. It had no case like this one, so this counts as unchecked."], "doubts": ["Some of these results are doubtful; see the notes after them."], "vertical_ionisation_energy_eV": {"ωB97M-V": 7.96, "PBE0-D3(BJ)": 8.11, "r²SCAN-D4": 8.14, "B2GP-PLYP-D3(BJ)": 8.11, "CCSD(T)": 8.16}, "Hartree–Fock_orbitals_[binding_eV,kinetic_eV,electrons]": [[8.2, 14.5, 1, "moved to the ionisation energy"], [11.7, 22.3, 2], [11.7, 26.0, 2], [13.0, 25.2, 1], [13.0, 31.4, 1], [13.6, 183.3, 1], [17.6, 194.5, 1], [18.9, 197.7, 1], [19.8, 193.9, 3], [28.0, 15.1, 1], [28.3, 17.1, 1], [68.3, 102.6, 1], [70.2, 103.0, 2], [81.5, 105.0, 2], [83.7, 106.1, 1], [111.1, 55.8, 1], [121.8, 56.9, 1]], "BEB_cross_section_Å²": {"8 eV": 0.0071, "10 eV": 0.365, "12 eV": 0.748, "15 eV": 1.91, "20 eV": 3.55, "30 eV": 5.5, "50 eV": 6.84, "70 eV": 6.97, "100 eV": 6.66, "200 eV": 5.3, "500 eV": 3.22, "1000 eV": 2.0}, "its_peak": {"eV": 64, "Å²": 6.99}, "BEB_rate_coefficient_for_Maxwellian_electrons_m³_per_s": {"kT = 2 eV": {"value": 4.5e-16, "with_the_methods'_highest_and_lowest_ionisation_energies": [4.1e-16, 4.5e-16]}, "kT = 3 eV": {"value": 2.7e-15, "with_the_methods'_highest_and_lowest_ionisation_energies": [2.5e-15, 2.7e-15]}, "kT = 5 eV": {"value": 1.4e-14, "with_the_methods'_highest_and_lowest_ionisation_energies": [1.3e-14, 1.4e-14]}, "kT = 10 eV": {"value": 5.9e-14, "with_the_methods'_highest_and_lowest_ionisation_energies": [5.8e-14, 5.9e-14]}}, "on_G₀W₀'s_levels": {"G₀W₀_levels_[binding_eV,kinetic_eV,electrons,make-up]": [[8.1, 17.5, 1, "71% Fe 4s"], [10.4, 184.5, 1, "100% Fe 3d"], [11.3, 34.7, 2, "95% Cl 3p"], [11.4, 25.1, 2, "95% Cl 3p"], [12.4, 54.2, 1, "66% Cl 3p"], [12.6, 30.3, 1, "84% Cl 3p"], [13.4, 193.7, 1, "100% Fe 3d"], [14.4, 197.2, 1, "100% Fe 3d"], [15.1, 187.8, 2, "96% Fe 3d"], [15.4, 163.8, 1, "82% Fe 3d"], [24.0, 15.8, 2, "94% Cl 3s"], [62.7, 102.8, 3, "100% Fe 3p", "DFT's"], [67.9, 104.5, 2, "100% Fe 3p", "DFT's"], [69.4, 105.2, 1, "100% Fe 3p", "DFT's"], [98.3, 55.7, 1, "100% Fe 3s", "DFT's"], [103.6, 56.5, 1, "100% Fe 3s", "DFT's"]], "BEB_cross_section_Å²": {"10 eV": 0.3, "12 eV": 0.739, "15 eV": 1.92, "20 eV": 3.66, "30 eV": 5.75, "50 eV": 7.26, "70 eV": 7.49, "100 eV": 7.26, "200 eV": 5.9, "500 eV": 3.64, "1000 eV": 2.27}, "its_peak": {"eV": 70, "Å²": 7.49}, "BEB_rate_coefficient_for_Maxwellian_electrons_m³_per_s": {"kT = 2 eV": 4.2e-16, "kT = 3 eV": 2.7e-15, "kT = 5 eV": 1.4e-14, "kT = 10 eV": 6.2e-14}, "agreement": "Its first level, at 8.09 eV, is 2% above ωB97M-V's vertical ionisation energy. Its peak is 7% above that on Hartree–Fock's levels, and its rate at kT = 3 eV is 2% below theirs."}, "in_ωB97M-V": {"dipole_moment_D": 2.32, "mean_polarisability_Å³": 8.48}, "atoms_in_ωB97X-D3(BJ)_Å": "Fe 0.000 0.000 0.000; Cl -0.180 0.746 2.042", "notes_on_the_results": {"doubts": ["The methods disagree on the spin of FeCl: the quartet is lower in ωB97M-V, by up to 0.14 eV. The relaxed FeCl is taken as the sextet in every method."]}, "run_times": ["ωB97X-D3(BJ) relaxations of a neutral species, with its vibrations, and its single points in four functionals and with spin–orbit coupling, and its ions at that structure, its Hartree–Fock orbitals and its dipole in small fields, in PySCF (2 atoms): 334 s on 4 vCPUs (AMD EPYC).", "ωB97X-D3(BJ) single points of a neutral and its cation, with the neutral's Hartree–Fock orbitals and G0W0 levels, in PySCF (2 atoms): 17 s on 4 vCPUs (AMD EPYC)."]}